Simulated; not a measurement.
{"formula": "Ag2TiF8", "space_group": "P-3m1", "property": "relaxed structure and formation energy", "method": {"name": "r²SCAN", "program": "dft", "known_error": "On oxides and halides in our tests, it missed measured formation enthalpies by 0.07 eV per atom and volumes by 1% on average. Its competing phases and elements may have used any of our builds. Put on one zero, their energies agreed within 0.13 meV per atom in nine of ten, but about one magnetic run in fifty ended in another state."}, "notes": ["A learned potential took the relaxation's first steps, and DFT finished it. No distortion of lower symmetry was looked for, except any that an order of spins or orbitals brings, so the crystal may be unstable against one.", "The hull is built from a list of measured and predicted phases of these elements, in the same method. Most of those were relaxed by a learned potential and then loosely by DFT, which in a few left the potential's cell as it was.", "In our tests the cohesive energies of 22 transition metals missed by 0.4 eV per atom on average, and a compound carries its elements' errors in proportion.", "A label such as F1 counts that element's sites, in the structure's order.", "The formation energy is relative to fcc Ag, ω-Ti (lower in r²SCAN than its usual form) and F₂ molecules.", "Our list of phases has no other structure of this formula, so none was compared.", "Its gap is called direct or indirect in the zone of the magnetic cell, which is twice as large as the crystal's primitive cell and folds its bands.", "r²SCAN can choose the wrong magnetic order, or give one to a crystal that really has none."], "caution": "Some of these results are doubtful; see the notes after them.", "structure": {"cell": {"a": 6.531, "c": 4.146}, "sites": [["Ag", "2d", "1/3", "2/3", 0.2469], ["Ti", "1a", 0, 0, 0], ["F", "2d", "1/3", "2/3", 0.7472], ["F", "6i", 0.1384, 0.8616, 0.2461]], "relaxed_in": "r²SCAN", "before_relaxation": {"source": "a calculated one from the Alexandria database", "space_group": "P-3m1", "cell": {"a": 6.635, "c": 4.217}, "sites": [["Ag", "2d", "1/3", "2/3", 0.241], ["Ti", "1a", 0, 0, 0], ["F", "2d", "1/3", "2/3", 0.7418], ["F", "6i", 0.138, 0.862, 0.2444]]}}, "values": {"formation_energy_eV_per_atom": -2.305, "energy_above_hull_meV_per_atom": 70, "cohesive_energy_eV_per_atom": 3.89, "band_gap_eV": 0.82, "gap_is_direct": false, "least_direct_gap_eV": 0.9, "density_g_per_cm3": 4.51, "volume_Å3_per_atom": 13.92, "magnetic_order": "antiferromagnetic", "kind_of_order_is_decided_in_this_method": true, "net_moment_μB_per_formula_unit": 0.0, "dimensions_of_bonding": 3, "is_polar": false, "nearest_neighbours_Å": {"Ti–F": 1.87, "Ag–F": 2.07}, "neighbours": {"Ag": "5 F (2 at 2.07 and 3 at 2.20 Å) [AgF₅ trigonal bipyramid]", "Ti": "6 F at 1.87 Å [TiF₆ octahedron, angles 87 to 93°]", "F1": "2 Ag at 2.07 Å (180° apart)", "F2": "1 Ti at 1.87 Å and 1 Ag at 2.20 Å (Ti–F–Ag 147°)"}, "shortest_distances_of_other_pairs_Å": {"Ag–Ti": 3.91}, "lowest_mixture_of_other_formulas": [{"formula": "AgTiF6", "space_group": "P-1", "share_of_atoms": 0.727, "formation_energy_eV_per_atom": -2.768, "structure_is_from": "the Materials Project"}, {"formula": "AgF2", "space_group": "Pbca", "share_of_atoms": 0.273, "formation_energy_eV_per_atom": -1.328, "structure_is_from": "the Materials Project"}], "energy_above_that_mixture_meV_per_atom": 70}, "notes_on_the_results": {"notes": ["In a separate calculation of its elastic constants at 0 K, a strain lowered the structure's energy, so it came out mechanically unstable. These values are for it undistorted.", "Through its 5 F, Ag shares corners with 2 Ag (Ag–F–Ag 180°) and 3 Ti. Through its 6 F, Ti shares corners with 6 Ag.", "Without a U, the gap in r²SCAN of a compound with moments on an open d shell can be several times too narrow."]}, "run_times": {"relaxation_and_ground_state": ["The learned potential PET-MAD, first guess at the structure, which DFT may not use (11 atoms): 13 s on 4 vCPUs (AMD EPYC).", "r²SCAN single point, 11 runs: from 7 s (11 atoms, 144 k-points, light settings) to 29 s (11 atoms, 144 k-points, spin-polarised, light settings) on 4 vCPUs (Intel Xeon), summing to 3.8 min.", "r²SCAN single point, 2 runs (22 atoms, spin-polarised): 23 s (144 k-points) and 27 s (72 k-points, light settings) on 16 vCPUs (Intel Xeon).", "r²SCAN relaxation, 3 runs (11 atoms, 243 k-points): from 4 s (5 steps) to 13 s (spin-polarised, 6 steps) on 16 vCPUs, summing to 24 s.", "r²SCAN single point with band energies, 6 runs (22 atoms, 144 k-points, spin-polarised): from 27 s (bands at 21 k-points) to 61 s (bands at 79 k-points) on 16 vCPUs (Intel Xeon), summing to 3.5 min.", "Together these used 92 vCPU-minutes."]}}